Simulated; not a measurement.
{"reaction": "[Sr(H₂O)₉]²⁺ + Br⁻ ⇌ [SrBr(H₂O)₇]⁺ + 2 H₂O", "what": "Binding of Br⁻, to give Sr(II) with 1 × bromide, at a net charge of +1", "ligand": {"name": "bromide", "as_a_neutral_molecule": "HBr", "SMILES_without_its_movable_protons,_and_with_its_donors_numbered": "[Br-:1]"}, "about": "An equilibrium in water at 25 °C and infinite dilution, of the sort that decides what wet etches, cleans and polishes dissolve and keep in solution. A complex here has one central atom, and is given in its lowest form found, with whatever number of bound waters that has. Ions and ligands are crossed to fill series, so many of these species would really precipitate, polymerise or react further, or form too slowly to be seen, and none of that is considered.", "series": ["Binding of Br⁻, to give M(II) with 1 × bromide, at a net charge of +1", "Binding of L, with a charge of −1, to give Sr(II) with 1 × L, at a net charge of +1", "Binding of Br⁻, to give Sr(II) with n × bromide, at a net charge of +2 − n"], "method": {"solvent": "There are two models of the water, both inside a continuum. The fuller one gives each solute 12 explicit outer waters, beyond any that are bound to its centre. The other has no outer waters. The continuum has no hydrogen bonds, and hydrates small or highly charged ions too weakly, so without outer waters a reaction that neutralises charge is often too favourable by many powers of ten.", "structures": "The learned potential OrbMol-v2, with a cheap continuum and corrections from DFT, searched the number of bound waters, the donors, the protons' places, the shape and the conformation. The lowest forms were then relaxed in B3LYP-D4 by PySCF, in C-PCM water with SMD's radii, with def2-SVP on H to F, def2-TZVP on heavier atoms (less the main groups' f functions), and diffuse functions on N, chalcogens and halogens. They were ranked by their free energy in ωB97M-V, the main method, less 8 kJ/mol for each bound water, which is our estimate of its gain from outer waters. The lowest was given outer waters, as were any close second and any likely form with one or two more bound waters, which may last only among outer ones. The lowest of those was then taken, by that method and the potential's vibrations, or by DFT's own where those were in doubt. It's used in every method. The model with no outer waters uses the form from which that cluster was begun, which needn't be its own lowest. Except under its clusters, a species is described below as it is with no outer waters.", "outer_waters": "The learned potential searched about 250 arrangements of the outer waters on that form, and B3LYP-D4 relaxed the whole of the likeliest cluster in which the solute keeps its protons and ligands. Its vibrations are from one-sided differences of DFT's forces, less the potential's estimate of their anharmonic error. A solute X has the chemical potential of X(H₂O)₁₂, less that of (H₂O)₁₂ at a twelfth of the liquid's concentration. One minimum so stands for the liquid's many arrangements. Bound waters may come off as it relaxes, which leaves more than 12 outer ones, and those further ones are subtracted at water's own chemical potential. The solute's conformation isn't searched again among the waters, so it may keep an inner hydrogen bond that they would really open. A free ligand, or an ion with only water's ligands, usually has the mean of two or three independent searches. Any CCSD(T) value with outer waters is ωB97M-V's, plus what CCSD(T) changes in the reaction without them, in which each proton is for this counted as H₃O⁺ less H₂O. There is none if a species has another form among the waters.", "free_energies": "All methods share the terms for nuclear motion: a rigid rotor with B3LYP-D4's unscaled harmonic vibrations, from differences of its forces, with Grimme's free-rotor entropy for modes under about 100 cm⁻¹. Small imaginary wavenumbers, which waters' nearly free turns often give, count as real. The terms include the spin's multiplicity and the symmetry number, which for a complex and its clusters is that of its donors on the nearest ideal polyhedron, halved if it's chiral and its ligand isn't. A linear complex has the whole molecule's, if that is larger. Other forms, conformers and orbital degeneracy aren't counted. Solutes are at 1 mol/L, and water is the pure liquid.", "energies": "Final energies are single points by PySCF, in the def2-TZVPD basis with density fitting, in SMD's continuum of water at 25 °C, with SMD18's radii for Br and I and at least 2 Å for each metal. Elements past Kr have def2's scalar-relativistic core potentials, and there is no other relativity, no spin–orbit coupling and no counterpoise correction. The second continuum is C-PCM, with 1.2 times the van der Waals radii (1.32 Å for H, and at least 2.4 Å for metals) and no surface tensions. The values in a vacuum are on the same structures. There most ions with two or more negative charges don't bind their last electrons, which only the basis holds in.", "water": "With outer waters, a water molecule's chemical potential is the step from (H₂O)₁₂ to (H₂O)₁₃, by the means of about 16 searches of each. Without them, it's that of one molecule in the continuum, at 55.34 mol/L.", "properties": "Charges, spins and Wiberg's bond orders are of ωB97M-V's orbitals in SMD, in intrinsic atomic orbitals that are built on the free atoms' Hartree–Fock orbitals. The frontier levels are that calculation's too, where the lowest empty one is often a diffuse state, and the dipole is about the centre of mass.", "tests": "Of 464 species that were searched again with twice the starts, 13 came out over 14 kJ/mol lower with outer waters, which is 2.5 powers of ten in a constant, and 13 as much higher. The largest fall was 25 kJ/mol. Of 925 searches of outer waters on ions that had several, 1 ended over 25 kJ/mol above their middle one, or the lower of two. Such a stray is left out, but wouldn't be noticed in a complex with a ligand, which nearly always has only one. In 189 reactions with no outer waters, ωB97M-V/def2-QZVPPD was 2.9 kJ/mol from the main method on average (4.2% of their free energies' mean size). In 189 reactions with no outer waters, ωB97M-V by Psi4 was 0.9 kJ/mol from the main method on average (1.3% of their free energies' mean size).", "runs": "The runs below include those on rival forms, whose warnings needn't apply to the forms that are used."}, "results": [{"model": "with 12 outer waters", "equation": "[Sr(H₂O)₉]²⁺ + Br⁻ ⇌ [SrBr(H₂O)₇]⁺ + 2 H₂O", "known_error": "Against 553 binding constants that were measured, or follow from measured constants, ωB97M-V's values with 12 outer waters were 2.5 powers of ten off on average (50% of their mean size), with a mean error of +1.8. The other methods' average misses were: PBE0-D3(BJ) 3.3, r²SCAN-D4 2.9, CCSD(T) 2.5 (on 131). Between like-charged cases that differ only in the ion or the ligand, the 2741 changes were off by 67% of their measured mean size, and 92% of the 1754 of a power of ten or more had the right sign. Within one oxidation state, the 2708 changes were off by 67% of their measured mean size, and 92% of the 1736 of a power of ten or more had the right sign. The check of ωB97M-V, whose marks were 2 powers of ten, 50% and 85%, was missed. For the 270 with a ligand that we class, like this one, as binding by one donor, the mean error was +0.3, with a standard deviation of 1.9. For the 137 with this case's charges, the mean error was +1.3, with a standard deviation of 2.0. For the 11 with this ion, the mean error was +0.3, with a standard deviation of 3.9. For the 9 with this ligand, the mean error was −0.7, with a standard deviation of 1.3.", "scatter": "Independent searches of one solute's outer waters scatter by about 6 kJ/mol, which here is a standard deviation of about 1.4 in the value.", "log₁₀ K of binding": {"ωB97M-V": -1.4, "PBE0-D3(BJ)": 0.8, "r²SCAN-D4": -1.3}, "agreement": "The 3 methods differ in sign, and span 2.2, or 157% of ωB97M-V's value. They share the structures and the model of the water, whose errors aren't in that spread."}, {"model": "with no outer waters", "equation": "[Sr(H₂O)₉]²⁺ + Br⁻ ⇌ [SrBr(H₂O)₆]⁺ + 3 H₂O", "known_error": "Against 553 binding constants that were measured, or follow from measured constants, ωB97M-V's values with no outer waters were 9.3 powers of ten off on average (185% of their mean size), with a mean error of +9.3. The other methods' average misses were: PBE0-D3(BJ) 10.0, r²SCAN-D4 10.1, LC-ωPBE-D3(BJ) 10.4, CCSD(T) 9.1 (on 188). Between like-charged cases that differ only in the ion or the ligand, the 2741 changes were off by 121% of their measured mean size, and 93% of the 1754 of a power of ten or more had the right sign. Within one oxidation state, the 2708 changes were off by 120% of their measured mean size, and 93% of the 1736 of a power of ten or more had the right sign. The check of ωB97M-V, whose marks were 2 powers of ten, 50% and 85%, was missed. For the 270 with a ligand that we class, like this one, as binding by one donor, the mean error was +6.9, with a standard deviation of 5.1. For the 137 with this case's charges, the mean error was +7.7, with a standard deviation of 4.2. For the 11 with this ion, the mean error was +4.6, with a standard deviation of 4.9. For the 9 with this ligand, the mean error was +8.0, with a standard deviation of 1.6.", "log₁₀ K of binding": {"ωB97M-V": 2.5, "PBE0-D3(BJ)": 3.7, "r²SCAN-D4": 2.1, "LC-ωPBE-D3(BJ)": 4.4}, "agreement": "The 4 methods agree in sign, and span 2.3, or 92% of ωB97M-V's value. They share the structures and the model of the water, whose errors aren't in that spread.", "in_another_continuum": {"ωB97M-V in C-PCM": -1.4}}], "free_energy's_parts_kJ_per_mol": {"ωB97M-V energy in a vacuum": -534.9, "ωB97M-V SMD solvation": 568.7, "B3LYP-D4 nuclear motion, with spin and symmetry": -48.0, "total with no outer waters": -14.2, "ωB97M-V change to the model with outer waters": 22.2, "total with 12 outer waters": 7.9}, "species": [{"species": "[Sr(H₂O)₉]²⁺", "spin": "singlet", "coordination_number": 9, "shape": "tricapped trigonal prismatic", "bonds_to_the_centre": [{"donor": "H₂O", "B3LYP-D4_lengths_Å": [2.649, 2.651, 2.651, 2.652, 2.655, 2.657, 2.689, 2.695, 2.705], "ωB97M-V_bond_orders": [0.05, 0.05, 0.05, 0.05, 0.05, 0.05, 0.04, 0.04, 0.04]}], "ωB97M-V_charges_e": {"Sr": 1.78, "H₂O, on average": 0.02}, "most_positive_proton": {"on": "O", "ωB97M-V_charge_e": 0.421, "B3LYP-D4_bond_length_Å": 0.969}, "ωB97M-V_levels_eV": {"highest filled": -11.911, "lowest empty": 0.243}, "ωB97M-V_dipole_D": 2.16, "ωB97M-V_SMD_solvation_energy_kJ_per_mol": -810.6, "B3LYP-D4_zero_point_energy_kJ_per_mol": 547.8, "B3LYP-D4_symmetric_stretch_of_the_bonds_to_the_centre_cm⁻¹": 219, "symmetry_number": 6, "searched": {"relaxations by the learned potential": 264, "constitutions ranked by DFT": 10, "forms that DFT began to relax": 6}, "other_forms": [{"form": "[Sr(H₂O)₈]²⁺", "spin": "singlet", "shape": "square antiprismatic", "donors": {"H₂O": 8}, "free_energy_above_it_with_no_outer_waters_kJ_per_mol": {"ωB97M-V": 1.1, "PBE0-D3(BJ)": -2.7, "r²SCAN-D4": 2.9, "LC-ωPBE-D3(BJ)": -4.3}}, {"form": "[Sr(H₂O)₇]²⁺", "spin": "singlet", "shape": "capped trigonal prismatic", "donors": {"H₂O": 7}, "free_energy_above_it_with_no_outer_waters_kJ_per_mol": {"ωB97M-V": 0.8, "PBE0-D3(BJ)": -6.0, "r²SCAN-D4": 3.9, "LC-ωPBE-D3(BJ)": -8.9}}], "forms_compared_with_outer_waters": {"about": "Each is from its own search, and as DFT left it. Their free energies are by ωB97M-V and the learned potential's vibrations, and are unsure by about 10 kJ/mol. ", "forms": [{"form": "[Sr(H₂O)₉]²⁺", "spin": "singlet", "shape": "capped square antiprismatic", "donors": {"H₂O": 9}, "free_energy_kJ_per_mol": 0}, {"form": "[Sr(H₂O)₇]²⁺", "spin": "singlet", "shape": "capped trigonal prismatic", "donors": {"H₂O": 7}, "free_energy_kJ_per_mol": 7}]}, "its_clusters_with_outer_waters": [{"hydrogen_bonds_given_to_the_outer_waters": 16, "hydrogen_bonds_taken_from_them": 8, "ωB97M-V_charge_on_them_e": 0.35, "B3LYP-D4_bonds_to_the_centre_Å": {"H₂O": [2.667, 2.672, 2.692, 2.709, 2.725, 2.726, 2.738, 2.742, 2.793]}, "ωB97M-V_chemical_potential_less_that_with_no_outer_waters_kJ_per_mol": 20.3}, {"hydrogen_bonds_given_to_the_outer_waters": 15, "hydrogen_bonds_taken_from_them": 6, "ωB97M-V_charge_on_them_e": 0.44, "B3LYP-D4_bonds_to_the_centre_Å": {"H₂O": [2.648, 2.669, 2.695, 2.701, 2.701, 2.717, 2.749, 2.789, 2.792]}, "ωB97M-V_chemical_potential_less_that_with_no_outer_waters_kJ_per_mol": 24.8}]}, {"species": "Br⁻", "spin": "singlet", "ωB97M-V_most_negative_donor's_charge_e": -1.0, "ωB97M-V_levels_eV": {"highest filled": -8.432, "lowest empty": 1.622}, "ωB97M-V_dipole_D": 0.0, "ωB97M-V_SMD_solvation_energy_kJ_per_mol": -253.0, "B3LYP-D4_zero_point_energy_kJ_per_mol": 0.0, "symmetry_number": 1, "its_clusters_with_outer_waters": [{"hydrogen_bonds_given_to_the_outer_waters": 0, "hydrogen_bonds_taken_from_them": 4, "ωB97M-V_charge_on_them_e": -0.25, "ωB97M-V_chemical_potential_less_that_with_no_outer_waters_kJ_per_mol": -22.8}, {"hydrogen_bonds_given_to_the_outer_waters": 0, "hydrogen_bonds_taken_from_them": 5, "ωB97M-V_charge_on_them_e": -0.27, "ωB97M-V_chemical_potential_less_that_with_no_outer_waters_kJ_per_mol": -19.4}, {"hydrogen_bonds_given_to_the_outer_waters": 0, "hydrogen_bonds_taken_from_them": 4, "ωB97M-V_charge_on_them_e": -0.24, "ωB97M-V_chemical_potential_less_that_with_no_outer_waters_kJ_per_mol": -23.0}]}, {"species": "[SrBr(H₂O)₆]⁺", "spin": "singlet", "coordination_number": 7, "shape": "pentagonal bipyramidal", "opposite_each_other": ["Br and H₂O"], "bonds_to_the_centre": [{"donor": "Br", "B3LYP-D4_lengths_Å": [3.031], "ωB97M-V_bond_orders": [0.14]}, {"donor": "H₂O", "B3LYP-D4_lengths_Å": [2.58, 2.589, 2.589, 2.59, 2.594, 2.612], "ωB97M-V_bond_orders": [0.05, 0.05, 0.05, 0.05, 0.05, 0.05]}], "ωB97M-V_charges_e": {"Sr": 1.77, "Br": -0.92, "H₂O, on average": 0.03}, "most_positive_proton": {"on": "O", "ωB97M-V_charge_e": 0.427, "B3LYP-D4_bond_length_Å": 0.97}, "ωB97M-V_levels_eV": {"highest filled": -9.108, "lowest empty": 0.283}, "ωB97M-V_dipole_D": 17.05, "ωB97M-V_SMD_solvation_energy_kJ_per_mol": -402.5, "B3LYP-D4_zero_point_energy_kJ_per_mol": 366.8, "symmetry_number": 5, "searched": {"relaxations by the learned potential": 132, "constitutions ranked by DFT": 5, "forms that DFT began to relax": 6}, "B3LYP-D4_harmonic_wavenumbers_cm⁻¹": "11i 35 40 48 58 61 63 66 72 87 91 97 117 126 130 131 133 143 148 154 166 174 187 192 210 211 224 240 242 244 330 341 355 386 390 432 1570 1576 1577 1582 1584 1595 3765 3767 3770 3771 3771 3772 3842 3845 3848 3850 3851 3852", "B3LYP-D4_atoms_Å": "Sr 0.000 0.000 0.000; Br 1.667 -0.948 -2.348; O -0.274 -2.519 0.634; O -2.340 -0.762 -0.803; O -1.410 0.538 2.093; O -1.114 1.937 -1.309; O 1.804 -0.440 1.805; O 1.369 2.171 0.373; H 2.595 0.102 1.948; H -2.354 0.759 2.057; H -1.820 1.807 -1.961; H 0.467 -3.137 0.532; H -2.936 -0.287 -1.401; H 1.354 2.923 -0.239; H -1.075 0.980 2.889; H -2.626 -1.688 -0.836; H -0.714 -2.792 1.454; H 2.240 2.207 0.798; H 2.039 -1.325 2.124; H -0.664 2.752 -1.580", "forms_compared_with_outer_waters": {"about": "Each is from its own search, and as DFT left it. Their free energies are by ωB97M-V and the learned potential's vibrations, and are unsure by about 10 kJ/mol. ", "forms": [{"form": "[SrBr(H₂O)₇]⁺", "spin": "singlet", "shape": "square antiprismatic", "donors": {"Br": 1, "H₂O": 7}, "free_energy_kJ_per_mol": 0}, {"form": "[SrBr(H₂O)₆]⁺", "spin": "singlet", "shape": "pentagonal bipyramidal", "donors": {"Br": 1, "H₂O": 6}, "free_energy_kJ_per_mol": 0}]}, "its_clusters_with_outer_waters": [{"its_form_in_this_cluster": {"form": "[SrBr(H₂O)₇]⁺", "spin": "singlet", "shape": "square antiprismatic", "donors": {"Br": 1, "H₂O": 7}}, "hydrogen_bonds_given_to_the_outer_waters": 12, "hydrogen_bonds_taken_from_them": 6, "ωB97M-V_charge_on_them_e": 0.34, "B3LYP-D4_bonds_to_the_centre_Å": {"Br": [3.436], "H₂O": [2.562, 2.578, 2.626, 2.641, 2.703, 2.708, 2.741]}, "ωB97M-V_chemical_potential_less_that_with_no_outer_waters_kJ_per_mol": -4.1}], "the_first_cluster's_B3LYP-D4_atoms_Å": "Sr 0.000 0.000 0.000; Br 3.370 -0.619 -0.263; O 0.655 -2.617 0.176; O -2.212 -1.440 0.096; O -1.541 0.835 2.065; O -1.631 1.541 -1.365; O 1.361 -0.392 2.347; O 0.890 2.320 0.623; H 2.240 -0.541 1.948; H -1.876 0.046 2.544; H -2.209 1.039 -1.999; H 1.615 -2.570 0.010; H -3.080 -1.032 -0.135; H 0.940 3.180 0.138; H -0.962 1.314 2.697; H -2.137 -2.277 -0.418; H 0.566 -2.873 1.124; H 0.864 2.529 1.575; H 1.080 -1.267 2.703; H -2.266 1.962 -0.745; O 0.269 -0.598 -2.493; H -0.489 -1.070 -2.907; H 1.060 -1.107 -2.781; O -2.270 -1.772 2.780; H -3.092 -2.129 3.148; H -2.370 -1.794 1.793; O 2.593 -1.980 -3.157; H 2.470 -2.938 -3.068; H 3.003 -1.702 -2.308; O -1.852 -2.118 -3.440; H -1.790 -2.580 -4.289; H -1.738 -2.806 -2.736; O -4.552 -0.086 -0.443; H -5.403 -0.367 -0.077; H -4.324 0.767 0.001; O 0.580 1.982 3.416; H 1.023 1.116 3.255; H 0.784 2.237 4.328; O 1.049 4.601 -0.883; H 0.541 4.252 -1.660; H 0.512 5.330 -0.538; O -3.355 0.149 -2.951; H -2.904 -0.703 -3.144; H -3.932 -0.031 -2.178; O -0.288 3.360 -2.899; H -0.815 2.709 -2.369; H -0.943 3.885 -3.382; O -1.432 -3.674 -1.282; H -0.573 -3.486 -0.843; H -1.670 -4.608 -1.072; O -2.173 -6.272 -0.744; H -1.508 -6.915 -1.038; H -2.275 -6.447 0.206; O 0.226 -2.837 2.889; H 0.392 -3.540 3.534; H -0.723 -2.573 2.987; O -3.431 2.149 0.656; H -2.797 1.763 1.313; H -3.804 2.946 1.060"}], "run_times": ["a search by a learned potential (OrbMol-v2, with a cheap continuum), with single points by B3LYP-D4 in C-PCM water in PySCF, 2 runs (3 to 28 atoms): 18 to 213 s each on 8 vCPUs (AMD EPYC, Intel Xeon).", "relaxation of the likeliest forms by B3LYP-D4 in C-PCM water, in PySCF, 2 runs (26 to 28 atoms): 1,068 to 2,019 s each on 8 vCPUs (AMD EPYC, Intel Xeon).", "a search by a learned potential (OrbMol-v2, with a cheap continuum), with single points and forces by B3LYP-D4 in C-PCM water in PySCF, 2 runs (26 to 28 atoms): 325 to 364 s each on 8 vCPUs (AMD EPYC, Intel Xeon).", "relaxation of the likeliest forms by B3LYP-D4 in C-PCM water, in PySCF (3 atoms): 17 s on 4 vCPUs (AMD EPYC).", "vibrations by B3LYP-D4 in C-PCM water, in PySCF (3 atoms): 5 s on 4 vCPUs (AMD EPYC).", "def2-TZVPD single points in PySCF, in four functionals in SMD water, and in ωB97M-V also in C-PCM and a vacuum, 7 runs (1 to 28 atoms): 11 to 888 s each on 4 vCPUs (AMD EPYC, Intel Xeon).", "vibrations by B3LYP-D4 in C-PCM water, in PySCF, 4 runs (20 to 28 atoms): 413 to 844 s each on 16 vCPUs (AMD EPYC, Intel Xeon).", "a search of outer waters by a learned potential (OrbMol-v2, with a cheap continuum), 9 runs (37 to 64 atoms): 426 to 1,968 s each on 32 vCPUs (AMD EPYC).", "relaxation with outer waters by B3LYP-D4 in C-PCM water, in PySCF, 9 runs (37 to 64 atoms): 309 to 1,866 s each on 16 vCPUs (AMD EPYC, Intel Xeon).", "def2-TZVPD single points in PySCF, in three functionals in SMD water, 4 runs (56 to 64 atoms): 743 to 1,030 s each on 32 vCPUs (AMD EPYC, Intel Xeon).", "def2-TZVPD single points in PySCF, in three functionals in SMD water, 2 runs (58 atoms): 1,025 to 1,082 s each on 16 vCPUs (AMD EPYC).", "vibrations with outer waters by B3LYP-D4 in C-PCM water, in PySCF, 12 runs (37 to 64 atoms): 790 to 3,109 s each on 32 vCPUs (AMD EPYC, Intel Xeon).", "single point by B3LYP-D4 in C-PCM water, in PySCF (1 atoms): 13 s on 4 vCPUs (AMD EPYC).", "def2-TZVPD single points in PySCF, in three functionals in SMD water, 3 runs (37 atoms): 606 to 923 s each on 8 vCPUs (AMD EPYC).", "a search for forms with more bound waters by a learned potential (OrbMol-v2, with a cheap continuum), with single points by B3LYP-D4 in C-PCM water in PySCF (23 atoms): 75 s on 8 vCPUs (AMD EPYC)."]}